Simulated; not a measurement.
{"material": "amorphous Si₀.₉Al₀.₁O₁.₉₅ on SiGe₃", "family": "amorphous insulators on silicon, germanium and other cubic channels", "design": {"channel": "SiGe3", "host": "Si", "guest": "Al", "share": 0.1, "nitrogen": 0}, "what": "one periodic stack of amorphous Si₀.₉Al₀.₁O₁.₉₅ and SiGe₃(001), with two interfaces", "formula": "Al4Ge64O102Si64", "method": "A stack is periodic, with two abrupt interfaces on SiGe₃(001), and has no native oxide, interlayer, hydrogen or fixed charge. The insulator has just enough extra anions to take the electrons of the faces' cut bonds. The channel is an unstrained, ordered cell of eight atoms, and not a random alloy. The insulator was melted and quenched between the faces by the learned potential PET-MAD, with every mass set to 25 u, under restraints that keep the channel whole, its back bonds free of anions, the anions apart and the film unpolarised. Then r²SCAN relaxed it for up to about eight steps at one k-point, with the channel's inner planes held, and lined up the two sides by the potentials at their atoms. The insulator's edges are medians over 6 cells of the glass alone, which PET-MAD quenched and r²SCAN relaxed. They are from PBE0 with 1/ε∞ of exact exchange, in one snapshot of PET-MAD's zero-point and 300 K vibrations. The channel's edges are HSE06's at r²SCAN's lattice, with the valence edge raised as spin–orbit coupling raises r²SCAN's. The code is our DFT code, but for the channel's lattice and spin–orbit shift and the glass's ε∞, which are VASP's.", "check_against_measurements": {"summary": "This method failed its check, against internal photoemission from one group on 12 channels and photoemission from seven groups on silicon. Between channels, a change in the insulator's conduction edge over the channel's valence edge was 0.68 eV off (root mean square), where 0.5 was allowed and predicting no change gives 0.70. A change of insulator was 0.69 eV off for electrons, against 0.64, and 0.87 for holes, against 0.92. Without silica, both were about twice as far off as predicting no change. Against internal photoemission, the conduction edges of insulators other than silica lay 0.5 eV too low on silicon, on average, and 0.5 eV too high on germanium. Barriers for holes were 0.7 eV too high on average, and Al₂O₃'s and HfO₂'s on silicon 0.9 to 2.3 eV too high. Nine of the alloy channels weren't compared, SiGe among them. The channel's gap, which the barrier for electrons subtracts, is unchecked, as are the density, the permittivity and the bonds.", "properties": {}}, "caveats": ["The potential feels no long-range field, and it sets where the ions near the interface end up, and so the interface's dipole. Melting eight pairs again in r²SCAN moved their mean barriers by up to 0.7 eV, and the standard errors leave that out.", "A stack has a gap if r²SCAN gives it over 0.3 eV at its one k-point. The others are averaged in, and the mean is unsound if they are the majority.", "By our own rule, a cell is partly crystallised if its cations' strongest Bragg peak is over half a perfect crystal's. Glassy ones have 0.15 to 0.4 of it, and some lie between.", "The hybrid's gaps of these glasses can miss those of real films by about 2 eV either way. Silica's is 9.9 eV against a measured 8.9 (Afanas'ev and Stesmans, 2000)."], "this_stack": {"electron_barrier_ev": 4.623, "hole_barrier_ev": 3.881, "r2scan_gap_at_one_k_point_ev": 0.384}, "mean_of_all_stacks": {"electron_barrier_ev": 4.417, "hole_barrier_ev": 4.084, "percent_with_a_gap": 60.0}, "partly_crystallised": false, "strongest_bragg_peak_of_the_cations": 0.225, "mean_atom_of_the_channel_faces": {"bonds_to_insulator_anions": 1.938, "bonds_to_insulator_cations": 0.062, "bonds_along_the_face": 0.0, "share_with_under_four_bonds": 0.312}, "largest_force_left_ev_angstrom": 0.164, "quench_ps": 13.8, "structure_from_learned_potential": {"lattice_angstrom": [[11.229, 0.0, 0.0], [0.0, 11.229, 0.0], [0.0, 0.0, 32.154]], "sites_fractional": [["Ge", 0.0134, 0.0129, 0.4337], ["Ge", 0.2179, 0.2266, 0.4307], ["Ge", 0.001, 0.5255, 0.4356], ["Ge", 0.2233, 0.7221, 0.4321], ["Ge", 0.4938, 0.9889, 0.4235], ["Ge", 0.7145, 0.1881, 0.4616], ["Ge", 0.5746, 0.4998, 0.4437], ["Ge", 0.7438, 0.7347, 0.4292], ["Ge", 0.3661, 0.1282, 0.3874], ["Ge", 0.3826, 0.5969, 0.4006], ["Ge", 0.8589, 0.1263, 0.3964], ["Ge", 0.8767, 0.6231, 0.3852], ["Si", 0.112, 0.3777, 0.3937], ["Si", 0.1273, 0.8767, 0.3908], ["Si", 0.6518, 0.3521, 0.3955], ["Si", 0.6302, 0.8699, 0.3865], ["Si", 0.2481, 0.996, 0.3474], ["Si", 0.2444, 0.4947, 0.352], ["Si", 0.75, 0.0012, 0.3488], ["Si", 0.7467, 0.4908, 0.3489], ["Ge", 0.9903, 0.2495, 0.3511], ["Ge", 0.0038, 0.7543, 0.3475], ["Ge", 0.5059, 0.2566, 0.3506], ["Ge", 0.4929, 0.7399, 0.3511], ["Ge", 0.1264, 0.1236, 0.3056], ["Ge", 0.3736, 0.3764, 0.3056], ["Ge", 0.1264, 0.6236, 0.3056], ["Ge", 0.3736, 0.8764, 0.3056], ["Ge", 0.6264, 0.1236, 0.3056], ["Ge", 0.8736, 0.3764, 0.3056], ["Ge", 0.6264, 0.6236, 0.3056], ["Ge", 0.8736, 0.8764, 0.3056], ["Ge", 0.0014, 0.9986, 0.261], ["Ge", 0.2486, 0.2514, 0.261], ["Ge", 0.0014, 0.4986, 0.261], ["Ge", 0.2486, 0.7514, 0.261], ["Ge", 0.5014, 0.9986, 0.261], ["Ge", 0.7486, 0.2514, 0.261], ["Ge", 0.5014, 0.4986, 0.261], ["Ge", 0.7486, 0.7514, 0.261], ["Ge", 0.3736, 0.1236, 0.2173], ["Ge", 0.3736, 0.6236, 0.2173], ["Ge", 0.8736, 0.1236, 0.2173], ["Ge", 0.8736, 0.6236, 0.2173], ["Si", 0.1264, 0.3764, 0.2173], ["Si", 0.1264, 0.8764, 0.2173], ["Si", 0.6264, 0.3764, 0.2173], ["Si", 0.6264, 0.8764, 0.2173], ["Si", 0.2486, 0.9986, 0.1746], ["Si", 0.2486, 0.4986, 0.1746], ["Si", 0.7486, 0.9986, 0.1746], ["Si", 0.7486, 0.4986, 0.1746], ["Ge", 0.0014, 0.2514, 0.1746], ["Ge", 0.0014, 0.7514, 0.1746], ["Ge", 0.5014, 0.2514, 0.1746], ["Ge", 0.5014, 0.7514, 0.1746], ["Ge", 0.1264, 0.1236, 0.131], ["Ge", 0.3736, 0.3764, 0.131], ["Ge", 0.1264, 0.6236, 0.131], ["Ge", 0.3736, 0.8764, 0.131], ["Ge", 0.6264, 0.1236, 0.131], ["Ge", 0.8736, 0.3764, 0.131], ["Ge", 0.6264, 0.6236, 0.131], ["Ge", 0.8736, 0.8764, 0.131], ["Ge", 0.9994, 0.9994, 0.0876], ["Ge", 0.2514, 0.254, 0.0881], ["Ge", 0.0009, 0.4996, 0.0833], ["Ge", 0.2522, 0.7532, 0.0848], ["Ge", 0.5065, 0.9984, 0.0848], ["Ge", 0.7421, 0.261, 0.0851], ["Ge", 0.5001, 0.5048, 0.0873], ["Ge", 0.7511, 0.7475, 0.0819], ["Ge", 0.3854, 0.1379, 0.0459], ["Ge", 0.3901, 0.6353, 0.0413], ["Ge", 0.891, 0.1469, 0.0456], ["Ge", 0.8777, 0.6197, 0.034], ["Si", 0.1512, 0.3914, 0.0436], ["Si", 0.1348, 0.8934, 0.0447], ["Si", 0.6318, 0.4011, 0.0417], ["Si", 0.6365, 0.8891, 0.0376], ["Si", 0.2651, 0.0194, 0.0036], ["Si", 0.279, 0.5007, 0.9972], ["Si", 0.762, 0.9686, 0.9821], ["Si", 0.7607, 0.4804, 0.9871], ["Ge", 0.0628, 0.2308, 0.0074], ["Ge", 0.9946, 0.7869, 0.0017], ["Ge", 0.4909, 0.2874, 0.0032], ["Ge", 0.5735, 0.706, 0.0076], ["O", 0.8948, 0.436, 0.6391], ["Si", 0.7517, 0.6469, 0.5867], ["O", 0.4293, 0.9333, 0.4713], ["Si", 0.1212, 0.287, 0.8622], ["O", 0.2148, 0.4488, 0.5218], ["O", 0.7559, 0.6073, 0.8579], ["Si", 0.634, 0.8746, 0.9055], ["Si", 0.2977, 0.7552, 0.5854], ["O", 0.2066, 0.679, 0.7058], ["O", 0.0594, 0.5095, 0.5832], ["O", 0.5732, 0.226, 0.8721], ["O", 0.6404, 0.906, 0.857], ["O", 0.5673, 0.2894, 0.7919], ["O", 0.2189, 0.2283, 0.549], ["O", 0.7082, 0.5607, 0.6238], ["O", 0.1519, 0.0882, 0.609], ["O", 0.1084, 0.6328, 0.4534], ["O", 0.3378, 0.5025, 0.6738], ["O", 0.6044, 0.2771, 0.4878], ["Si", 0.5554, 0.8241, 0.5707], ["O", 0.9014, 0.5021, 0.8003], ["O", 0.2955, 0.2734, 0.6626], ["O", 0.5401, 0.4565, 0.7327], ["O", 0.5924, 0.9148, 0.533], ["O", 0.809, 0.1137, 0.9885], ["O", 0.2249, 0.0976, 0.7171], ["O", 0.9971, 0.2309, 0.9571], ["O", 0.0466, 0.9202, 0.7289], ["O", 0.881, 0.8911, 0.9841], ["O", 0.1707, 0.3942, 0.8889], ["Si", 0.3616, 0.686, 0.8315], ["O", 0.6001, 0.0958, 0.6466], ["Si", 0.6464, 0.961, 0.6494], ["Al", 0.2894, 0.9327, 0.8427], ["O", 0.0845, 0.7789, 0.9579], ["O", 0.3059, 0.7545, 0.9466], ["Si", 0.1802, 0.96, 0.7143], ["O", 0.1284, 0.5016, 0.7802], ["O", 0.8448, 0.9385, 0.5574], ["O", 0.2156, 0.8711, 0.5875], ["O", 0.2787, 0.4421, 0.5992], ["O", 0.6343, 0.7062, 0.5662], ["O", 0.6123, 0.2528, 0.5721], ["Si", 0.0214, 0.9419, 0.8401], ["O", 0.4283, 0.3896, 0.9013], ["O", 0.2867, 0.7855, 0.8559], ["O", 0.1414, 0.6356, 0.9043], ["Si", 0.7603, 0.4588, 0.6547], ["Al", 0.631, 0.2263, 0.6235], ["O", 0.3572, 0.4108, 0.7826], ["Si", 0.2589, 0.4071, 0.6481], ["O", 0.3268, 0.7016, 0.6307], ["O", 0.9493, 0.9468, 0.4763], ["O", 0.0296, 0.8452, 0.8776], ["O", 0.4733, 0.1163, 0.5265], ["Si", 0.1019, 0.1763, 0.5729], ["O", 0.9171, 0.6615, 0.9101], ["Si", 0.0211, 0.4114, 0.6186], ["O", 0.6647, 0.5074, 0.4893], ["Si", 0.7699, 0.5119, 0.8206], ["Si", 0.7773, 0.6372, 0.906], ["O", 0.4996, 0.7348, 0.8272], ["O", 0.7545, 0.501, 0.7028], ["Si", 0.6775, 0.8261, 0.7333], ["O", 0.8086, 0.3457, 0.9762], ["O", 0.3646, 0.378, 0.994], ["Si", 0.0317, 0.7023, 0.882], ["O", 0.2863, 0.9692, 0.9025], ["O", 0.6149, 0.6413, 0.4225], ["Si", 0.955, 0.8336, 0.755], ["O", 0.9964, 0.6933, 0.7581], ["O", 0.5705, 0.8824, 0.6159], ["O", 0.3701, 0.9489, 0.9785], ["O", 0.2002, 0.0969, 0.9654], ["O", 0.3093, 0.6824, 0.7838], ["Al", 0.3018, 0.4765, 0.895], ["O", 0.8016, 0.1409, 0.5019], ["Si", 0.2557, 0.1094, 0.9178], ["Si", 0.473, 0.3522, 0.7596], ["O", 0.1943, 0.9257, 0.6658], ["O", 0.9033, 0.4956, 0.4779], ["O", 0.6852, 0.3388, 0.6515], ["Si", 0.8537, 0.2244, 0.9543], ["O", 0.7641, 0.1789, 0.8289], ["O", 0.4237, 0.3424, 0.5347], ["Si", 0.3632, 0.8769, 0.9344], ["O", 0.6976, 0.7513, 0.9175], ["O", 0.8223, 0.8376, 0.7353], ["Si", 0.6527, 0.5496, 0.7346], ["O", 0.0297, 0.2824, 0.5968], ["Si", 0.8692, 0.8888, 0.6029], ["O", 0.0036, 0.9059, 0.619], ["Si", 0.2995, 0.743, 0.7394], ["O", 0.6952, 0.9709, 0.9376], ["Si", 0.5224, 0.0017, 0.5028], ["O", 0.8401, 0.7465, 0.6049], ["O", 0.7206, 0.393, 0.8424], ["O", 0.4135, 0.7118, 0.7086], ["O", 0.0364, 0.6504, 0.8359], ["Si", 0.4879, 0.2666, 0.9101], ["O", 0.814, 0.1921, 0.9083], ["O", 0.1958, 0.3197, 0.7349], ["Si", 0.2843, 0.2279, 0.7112], ["O", 0.7857, 0.9567, 0.6367], ["Al", 0.9029, 0.0319, 0.5199], ["O", 0.6172, 0.8755, 0.7759], ["O", 0.8135, 0.5728, 0.5489], ["O", 0.2878, 0.5382, 0.9468], ["O", 0.2726, 0.8839, 0.743], ["Si", 0.0173, 0.5867, 0.7919], ["O", 0.9763, 0.2767, 0.8577], ["O", 0.9388, 0.0475, 0.8588], ["O", 0.1222, 0.1179, 0.4518], ["O", 0.6409, 0.6893, 0.7236], ["O", 0.3001, 0.2842, 0.472], ["O", 0.9481, 0.8865, 0.8015], ["O", 0.1763, 0.2923, 0.8156], ["Si", 0.2864, 0.323, 0.5202], ["O", 0.3476, 0.5629, 0.8541], ["O", 0.6065, 0.0531, 0.4617], ["O", 0.1642, 0.1631, 0.8856], ["O", 0.7894, 0.7083, 0.4811], ["O", 0.6293, 0.9082, 0.6955], ["Si", 0.1876, 0.669, 0.9507], ["O", 0.686, 0.5499, 0.7831], ["O", 0.0198, 0.1093, 0.5411], ["O", 0.1614, 0.6045, 0.997], ["Si", 0.3224, 0.6452, 0.6763], ["Si", 0.2138, 0.3855, 0.7794], ["O", 0.7397, 0.5381, 0.9414], ["O", 0.4955, 0.8619, 0.918], ["Si", 0.7928, 0.5712, 0.4994], ["Si", 0.6506, 0.2704, 0.8326], ["O", 0.5616, 0.2597, 0.9545], ["Si", 0.5443, 0.8715, 0.8194], ["O", 0.385, 0.1658, 0.9178], ["O", 0.4185, 0.791, 0.5616], ["Si", 0.5334, 0.2499, 0.5312], ["O", 0.2331, 0.6521, 0.5587], ["O", 0.4182, 0.2451, 0.7305], ["O", 0.1176, 0.4237, 0.6561], ["Si", 0.139, 0.9493, 0.6202], ["Si", 0.1949, 0.516, 0.5659], ["O", 0.4309, 0.9609, 0.8225], ["Si", 0.8748, 0.174, 0.8616], ["O", 0.1527, 0.984, 0.8262]]}, "structure_after_r2scan": {"lattice_angstrom": [[11.229, 0.0, 0.0], [0.0, 11.229, 0.0], [0.0, 0.0, 32.154]], "sites_fractional": [["Ge", 0.9853, 0.0209, 0.4342], ["Ge", 0.2105, 0.2172, 0.4326], ["Ge", 0.0091, 0.5227, 0.4365], ["Ge", 0.2192, 0.7173, 0.4204], ["Ge", 0.488, 0.9783, 0.429], ["Ge", 0.7094, 0.15, 0.479], ["Ge", 0.6053, 0.4657, 0.4408], ["Ge", 0.7361, 0.7212, 0.431], ["Ge", 0.3673, 0.1229, 0.3914], ["Ge", 0.3895, 0.5929, 0.3982], ["Ge", 0.8307, 0.1512, 0.3968], ["Ge", 0.8787, 0.6217, 0.3876], ["Si", 0.115, 0.3735, 0.3946], ["Si", 0.1147, 0.8869, 0.3904], ["Si", 0.6744, 0.3312, 0.3849], ["Si", 0.6261, 0.8659, 0.3898], ["Si", 0.2483, 0.9967, 0.3479], ["Si", 0.2431, 0.4943, 0.3516], ["Si", 0.7453, 0.001, 0.3502], ["Si", 0.7499, 0.497, 0.3473], ["Ge", 0.9893, 0.2469, 0.351], ["Ge", 0.0023, 0.753, 0.3472], ["Ge", 0.5022, 0.2505, 0.3498], ["Ge", 0.4943, 0.7395, 0.3504], ["Ge", 0.1264, 0.1236, 0.3056], ["Ge", 0.3736, 0.3764, 0.3056], ["Ge", 0.1264, 0.6236, 0.3056], ["Ge", 0.3736, 0.8764, 0.3056], ["Ge", 0.6264, 0.1236, 0.3056], ["Ge", 0.8736, 0.3764, 0.3056], ["Ge", 0.6264, 0.6236, 0.3056], ["Ge", 0.8736, 0.8764, 0.3056], ["Ge", 0.0014, 0.9986, 0.261], ["Ge", 0.2486, 0.2514, 0.261], ["Ge", 0.0014, 0.4986, 0.261], ["Ge", 0.2486, 0.7514, 0.261], ["Ge", 0.5014, 0.9986, 0.261], ["Ge", 0.7486, 0.2514, 0.261], ["Ge", 0.5014, 0.4986, 0.261], ["Ge", 0.7486, 0.7514, 0.261], ["Ge", 0.3736, 0.1236, 0.2173], ["Ge", 0.3736, 0.6236, 0.2173], ["Ge", 0.8736, 0.1236, 0.2173], ["Ge", 0.8736, 0.6236, 0.2173], ["Si", 0.1264, 0.3764, 0.2173], ["Si", 0.1264, 0.8764, 0.2173], ["Si", 0.6264, 0.3764, 0.2173], ["Si", 0.6264, 0.8764, 0.2173], ["Si", 0.2486, 0.9986, 0.1746], ["Si", 0.2486, 0.4986, 0.1746], ["Si", 0.7486, 0.9986, 0.1746], ["Si", 0.7486, 0.4986, 0.1746], ["Ge", 0.0014, 0.2514, 0.1746], ["Ge", 0.0014, 0.7514, 0.1746], ["Ge", 0.5014, 0.2514, 0.1746], ["Ge", 0.5014, 0.7514, 0.1746], ["Ge", 0.1264, 0.1236, 0.131], ["Ge", 0.3736, 0.3764, 0.131], ["Ge", 0.1264, 0.6236, 0.131], ["Ge", 0.3736, 0.8764, 0.131], ["Ge", 0.6264, 0.1236, 0.131], ["Ge", 0.8736, 0.3764, 0.131], ["Ge", 0.6264, 0.6236, 0.131], ["Ge", 0.8736, 0.8764, 0.131], ["Ge", 0.0015, 0.9958, 0.0886], ["Ge", 0.2542, 0.2473, 0.0884], ["Ge", 0.9988, 0.4991, 0.0841], ["Ge", 0.2543, 0.7486, 0.0859], ["Ge", 0.5074, 0.9961, 0.0856], ["Ge", 0.7403, 0.2603, 0.0863], ["Ge", 0.5008, 0.5039, 0.0876], ["Ge", 0.755, 0.7432, 0.0825], ["Ge", 0.3823, 0.1271, 0.045], ["Ge", 0.3898, 0.6335, 0.041], ["Ge", 0.887, 0.1422, 0.0483], ["Ge", 0.8772, 0.6133, 0.0327], ["Si", 0.1546, 0.3927, 0.0465], ["Si", 0.13, 0.8818, 0.0471], ["Si", 0.6273, 0.3937, 0.0422], ["Si", 0.6362, 0.883, 0.0392], ["Si", 0.2548, 0.0041, 0.0061], ["Si", 0.2791, 0.4949, 0.9984], ["Si", 0.7645, 0.9586, 0.9846], ["Si", 0.7537, 0.4736, 0.9893], ["Ge", 0.0385, 0.2533, 0.0114], ["Ge", 0.999, 0.7775, 0.0021], ["Ge", 0.4864, 0.2792, 0.0047], ["Ge", 0.5773, 0.6962, 0.0102], ["O", 0.8658, 0.3807, 0.6452], ["Si", 0.7309, 0.611, 0.5906], ["O", 0.4049, 0.915, 0.4723], ["Si", 0.109, 0.2695, 0.8651], ["O", 0.1816, 0.4054, 0.5268], ["O", 0.7491, 0.5897, 0.8607], ["Si", 0.6289, 0.8699, 0.9078], ["Si", 0.2551, 0.7105, 0.5898], ["O", 0.1907, 0.6401, 0.7173], ["O", 0.0251, 0.4651, 0.5889], ["O", 0.5589, 0.1984, 0.875], ["O", 0.6349, 0.9052, 0.8595], ["O", 0.5523, 0.2679, 0.7956], ["O", 0.2016, 0.1874, 0.5546], ["O", 0.6884, 0.5106, 0.6231], ["O", 0.1271, 0.049, 0.615], ["O", 0.1173, 0.6354, 0.4497], ["O", 0.3066, 0.4636, 0.6789], ["O", 0.5897, 0.2464, 0.4972], ["Si", 0.5204, 0.7794, 0.5777], ["O", 0.8854, 0.4723, 0.8045], ["O", 0.2768, 0.2364, 0.6666], ["O", 0.5189, 0.4337, 0.7371], ["O", 0.5454, 0.8714, 0.5394], ["O", 0.8072, 0.1056, 0.9912], ["O", 0.2108, 0.0657, 0.7225], ["O", 0.9912, 0.229, 0.9599], ["O", 0.0352, 0.8885, 0.7337], ["O", 0.8857, 0.8851, 0.9869], ["O", 0.1609, 0.3809, 0.889], ["Si", 0.3599, 0.6713, 0.8341], ["O", 0.5691, 0.0582, 0.6505], ["Si", 0.6206, 0.9253, 0.6514], ["Al", 0.2749, 0.9181, 0.8426], ["O", 0.0948, 0.779, 0.9592], ["O", 0.3116, 0.7337, 0.9397], ["Si", 0.169, 0.927, 0.719], ["O", 0.1139, 0.4775, 0.786], ["O", 0.8528, 0.8712, 0.5591], ["O", 0.1825, 0.8332, 0.591], ["O", 0.2473, 0.4063, 0.6035], ["O", 0.6119, 0.6713, 0.5716], ["O", 0.5832, 0.2244, 0.5804], ["Si", 0.0096, 0.9274, 0.8423], ["O", 0.4152, 0.365, 0.9026], ["O", 0.2641, 0.7683, 0.849], ["O", 0.1249, 0.6197, 0.9077], ["Si", 0.733, 0.419, 0.659], ["Al", 0.5986, 0.1929, 0.631], ["O", 0.3394, 0.3848, 0.7872], ["Si", 0.2313, 0.3676, 0.6521], ["O", 0.2586, 0.6535, 0.6355], ["O", 0.9203, 0.9415, 0.4739], ["O", 0.0237, 0.8306, 0.8794], ["O", 0.4503, 0.0855, 0.5326], ["Si", 0.083, 0.1335, 0.577], ["O", 0.9011, 0.6619, 0.915], ["Si", 0.9915, 0.3625, 0.6233], ["O", 0.7011, 0.4675, 0.4837], ["Si", 0.7542, 0.4888, 0.8249], ["Si", 0.7637, 0.6277, 0.9083], ["O", 0.4941, 0.7296, 0.8385], ["O", 0.7297, 0.4793, 0.7048], ["Si", 0.6626, 0.8014, 0.738], ["O", 0.8027, 0.3382, 0.9782], ["O", 0.3596, 0.3689, 0.9959], ["Si", 0.0173, 0.6885, 0.8852], ["O", 0.2737, 0.9521, 0.9043], ["O", 0.6149, 0.6167, 0.4244], ["Si", 0.9402, 0.8067, 0.7597], ["O", 0.978, 0.6662, 0.7636], ["O", 0.5359, 0.8413, 0.6223], ["O", 0.3513, 0.9218, 0.9822], ["O", 0.1869, 0.0792, 0.9688], ["O", 0.342, 0.653, 0.7841], ["Al", 0.2943, 0.4579, 0.8965], ["O", 0.7693, 0.0891, 0.5235], ["Si", 0.2427, 0.0908, 0.9213], ["Si", 0.4549, 0.3276, 0.7638], ["O", 0.1807, 0.8899, 0.6707], ["O", 0.9314, 0.5039, 0.484], ["O", 0.6505, 0.3032, 0.6608], ["Si", 0.8463, 0.2162, 0.9564], ["O", 0.7529, 0.1643, 0.8317], ["O", 0.3995, 0.3119, 0.5413], ["Si", 0.357, 0.8654, 0.9357], ["O", 0.677, 0.7381, 0.9182], ["O", 0.8073, 0.8099, 0.7403], ["Si", 0.6322, 0.5253, 0.7387], ["O", 0.0031, 0.2376, 0.599], ["Si", 0.8512, 0.8442, 0.6076], ["O", 0.9783, 0.8674, 0.6301], ["Si", 0.2987, 0.7122, 0.742], ["O", 0.7015, 0.9583, 0.9396], ["Si", 0.4945, 0.9691, 0.5087], ["O", 0.8137, 0.7052, 0.615], ["O", 0.6991, 0.375, 0.8485], ["O", 0.3929, 0.6826, 0.7036], ["O", 0.0126, 0.626, 0.8409], ["Si", 0.4759, 0.2437, 0.9129], ["O", 0.8053, 0.1785, 0.9115], ["O", 0.1789, 0.2917, 0.7386], ["Si", 0.2676, 0.1971, 0.7159], ["O", 0.7538, 0.9263, 0.6319], ["Al", 0.8875, 0.9869, 0.5259], ["O", 0.6021, 0.8573, 0.7797], ["O", 0.8023, 0.5563, 0.5509], ["O", 0.2797, 0.5225, 0.9476], ["O", 0.2638, 0.8513, 0.7472], ["Si", 0.9996, 0.5598, 0.7971], ["O", 0.964, 0.2616, 0.8616], ["O", 0.9258, 0.0313, 0.8617], ["O", 0.1021, 0.1169, 0.4513], ["O", 0.6176, 0.6662, 0.7303], ["O", 0.2873, 0.2524, 0.4778], ["O", 0.934, 0.8663, 0.8053], ["O", 0.1601, 0.2639, 0.8183], ["Si", 0.2642, 0.2863, 0.5261], ["O", 0.3441, 0.5517, 0.8587], ["O", 0.5933, 0.0159, 0.4722], ["O", 0.1519, 0.1488, 0.8901], ["O", 0.7796, 0.6931, 0.4831], ["O", 0.6198, 0.8779, 0.6984], ["Si", 0.188, 0.6605, 0.9506], ["O", 0.671, 0.5227, 0.7868], ["O", 0.0102, 0.0616, 0.5438], ["O", 0.1665, 0.6051, 0.9985], ["Si", 0.2876, 0.6056, 0.6808], ["Si", 0.1967, 0.3594, 0.7827], ["O", 0.7285, 0.5273, 0.9434], ["O", 0.4919, 0.8742, 0.9222], ["Si", 0.8047, 0.5584, 0.5011], ["Si", 0.6355, 0.2503, 0.8363], ["O", 0.5546, 0.245, 0.9562], ["Si", 0.535, 0.8631, 0.8242], ["O", 0.3733, 0.1449, 0.9239], ["O", 0.3864, 0.7325, 0.5715], ["Si", 0.5095, 0.2195, 0.5383], ["O", 0.1908, 0.6123, 0.5609], ["O", 0.4009, 0.2189, 0.7352], ["O", 0.0893, 0.3737, 0.6603], ["Si", 0.1146, 0.9105, 0.6266], ["Si", 0.1588, 0.4751, 0.5703], ["O", 0.4195, 0.9498, 0.8261], ["Si", 0.8632, 0.1585, 0.8644], ["O", 0.1385, 0.9746, 0.8279]]}, "definitions": "The barrier for holes is the channel's valence edge less the insulator's, and that for electrons is the insulator's conduction edge less the channel's. By our own rule, the glass's valence edge passes over one filled level for every 20 anions, which in oxides usually puts it 0.2 to 0.7 eV under the highest, and with nitrogen can put it further. Its conduction edge passes over up to as many empty levels that are spread over fewer than ten atoms.", "run_times": ["r²SCAN and HSE06 on the channel's crystal in our DFT code (8 atoms): 227 s on 16 vCPUs (AMD EPYC).", "melt, quench and vibrations of the glass with PET-MAD, 6 runs (118 atoms): 2,426 to 2,746 s each on 4 vCPUs (AMD EPYC).", "r²SCAN relaxation of the glass in our DFT code, 6 runs (118 atoms): 82 to 181 s each on 16 vCPUs (AMD EPYC, Intel Xeon).", "levels of the glass in our DFT code, once with HSE06 and twice with dielectric-dependent PBE0, 6 runs (118 atoms): 219 to 574 s each on 16 vCPUs (AMD EPYC, Intel Xeon).", "melt and quench of the insulator on the channel with PET-MAD, 10 runs (234 atoms): 566 to 1,296 s each on 16 vCPUs (AMD EPYC, Intel Xeon).", "r²SCAN relaxation of the stack in our DFT code, 10 runs (234 atoms): 288 to 669 s each on 16 vCPUs (AMD EPYC, Intel Xeon)."]}